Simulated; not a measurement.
{"formula": "Cs2ZnGe3Te8", "space_group": "P2_12_12_1", "property": "relaxed structure and ground state", "method": {"name": "LDA", "program": "dft", "in_general": "The crystal is relaxed with density functional theory in a plane-wave PAW code, using LDA, the local density approximation, with spin. DFT starts from a learned potential's guess (PET-MAD or PET-OMat) where that lies near the starting structure, and from the starting structure too where the guess goes far. A few collinear magnetic orders are tried wherever a moment survives, and the relaxation keeps the starting symmetry unless such an order lowers it. All this is at 0 K, for perfectly ordered crystals, without zero-point energy, spin–orbit coupling, a Hubbard U or long-range dispersion forces.", "caveats": ["Spin–orbit coupling, which is left out, may narrow or close this gap. In our tests on 257 tellurides, pooled over methods from PBE and r²SCAN to hybrids and G₀W₀, it took 0.2 eV off the gap in the median, and up to 0.6.", "Its PAW files were made for PBE, and in tests two programs' LDA formation energies typically differed by 0.01 eV per atom, and by 0.02 in oxides."]}, "structure": {"cell": {"a": 7.993, "b": 12.628, "c": 18.409}, "sites": [["Cs", "4a", 0.2524, 0.1094, 0.4513], ["Cs", "4a", 0.2271, 0.8206, 0.3491], ["Zn", "4a", 0.0158, 0.0015, 0.1576], ["Ge", "4a", -0.0008, 0.5087, 0.849], ["Ge", "4a", 0.2263, 0.5775, 0.5188], ["Ge", "4a", 0.2486, 0.5626, 0.174], ["Te", "4a", 0.0108, 0.8717, 0.5433], ["Te", "4a", 0.0143, 0.8713, 0.758], ["Te", "4a", 0.0313, 0.1211, 0.2733], ["Te", "4a", 0.0453, 0.1294, 0.0464], ["Te", "4a", 0.236, 0.3726, 0.5391], ["Te", "4a", 0.2392, 0.3738, 0.3408], ["Te", "4a", 0.2452, 0.1402, 0.6527], ["Te", "4a", 0.2681, 0.3583, 0.1548]], "relaxed_in": "LDA", "starting_structure": "a measured one from the Crystallography Open Database", "before_relaxation": {"space_group": "P2_12_12_1", "cell": {"a": 8.134, "b": 13.114, "c": 18.826}, "sites": [["Cs", "4a", 0.2474, 0.1158, 0.4498], ["Cs", "4a", 0.2467, 0.8198, 0.3487], ["Zn", "4a", 0.0118, 0.0002, 0.1543], ["Ge", "4a", 0.004, 0.5141, 0.847], ["Ge", "4a", 0.2366, 0.57, 0.517], ["Ge", "4a", 0.2428, 0.5558, 0.1761], ["Te", "4a", 0.0087, 0.8841, 0.5472], ["Te", "4a", 0.0134, 0.8905, 0.7621], ["Te", "4a", 0.0201, 0.1203, 0.268], ["Te", "4a", 0.0296, 0.1245, 0.0426], ["Te", "4a", 0.2394, 0.3754, 0.5457], ["Te", "4a", 0.2402, 0.3736, 0.3427], ["Te", "4a", 0.2434, 0.1342, 0.6518], ["Te", "4a", 0.2457, 0.3614, 0.1473]]}}, "values": {"volume_Å3_per_atom": 33.18, "density_g_per_cm3": 5.61, "formation_energy_eV_per_atom": -0.377, "band_gap_eV": 0.3, "least_direct_gap_eV": 0.32, "magnetic_order": "none"}, "measured": ["Measured at an unlisted temperature: a = 8.134 Å, b = 13.114 Å and c = 18.826 Å (Morris et al., Chemistry of Materials, 2013; COD 4001808). The relaxed volume is 7.5% smaller. In the measured cell, the relaxed fractional coordinates put every atom within 0.27 Å of its measured place."], "notes_on_the_results": {"notes": ["Relaxed Cs₂ZnGe₃Te₈: space group P2_12_12_1, 56 atoms in the primitive cell, 33.18 Å³ per atom, 5.61 g/cm³", "Neighbours: Cs1 has 9 Te at 3.70 to 4.14 Å and 1 Cs at 4.11 Å. Cs2 has 10 Te at 3.66 to 4.34 Å and 1 Cs at 4.11 Å [1 more Te at 4.71 Å]. Zn has 4 Te (1 at 2.60, 1 at 2.61 and 2 at 2.62 Å) [ZnTe₄ tetrahedron, angles 99 to 118°]. Ge1, Ge2 and Ge3 have 4 Te at 2.55 to 2.63 Å [GeTe₄ tetrahedron, angles 97 to 118°]. Te1 and Te5 have 2 Ge at 2.61 to 2.63 Å (80 to 98° apart) and 3 Cs at 3.70 to 4.14 Å. Te2 and Te8 have 2 Ge at 2.60 to 2.63 Å (80 to 97° apart) and 2 Cs at 3.88 to 4.06 Å. Te3 and Te4 have 1 Ge at 2.55 to 2.57 Å, 1 Zn at 2.61 to 2.62 Å (Ge–Te–Zn 96 to 98°) and 3 Cs at 3.73 to 4.34 Å. Te6 has 1 Ge at 2.57 Å, 1 Zn at 2.60 Å (Ge–Te–Zn 106°) and 1 Cs at 3.91 Å. Te7 has 1 Ge at 2.56 Å, 1 Zn at 2.62 Å (Ge–Te–Zn 97°) and 2 Cs at 3.66 and 3.73 Å. The shortest Ge–Ge distance is 3.37 Å and Zn–Ge 3.83 Å.", "Formation energy: −0.377 eV per atom, from bcc Cs (space group Im-3m), hcp Zn (space group P6_3/mmc), Ge (space group Fd-3m) and trigonal Te (space group P3_121).", "Magnetism: no moments survive from a start with parallel spins.", "Band gap (LDA): 0.30 eV, indirect, from a point near k = (0, 0, 0.17) to a point near k = (0, 0.22, 0). At their nearest, the two edges' k-points lie 0.12 Å⁻¹ apart. The least direct gap is 0.32 eV, at Γ. Spin–orbit coupling, which is left out, may narrow or close this gap. In our tests on 257 tellurides, pooled over methods from PBE and r²SCAN to hybrids and G₀W₀, it took 0.2 eV off the gap in the median, and up to 0.6. Here k is in the reciprocal axes of the conventional cell."]}, "run_times": {"this_calculation": ["The learned potential PET-MAD, first guess at the structure, which DFT may not use (56 atoms): 23 s on 4 vCPUs (AMD EPYC).", "LDA single point, 4 runs (56 atoms): from 46 s (24 k-points) to 2.7 min (32 k-points) on 16 vCPUs, summing to 6.2 min.", "LDA single point (56 atoms, 8 k-points, light settings): 68 s on 4 vCPUs (Intel Xeon).", "LDA relaxation (56 atoms, 12 k-points, 11 steps): 6.5 min on 16 vCPUs (Intel Xeon).", "LDA single point with band energies, 2 runs (56 atoms, 12 k-points): 68 s (bands at 11 k-points) and 1.8 min (bands at 40 k-points) on 16 vCPUs.", "Together these used 4.3 vCPU-hours."]}}